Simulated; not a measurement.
{"material": "amorphous Ga₀.₈Si₀.₂O₀.₉₇N₀.₄₂ on 4H-SiC", "family": "amorphous insulators on GaN and silicon carbide", "design": {"channel": "4H-SiC", "host": "Ga", "guest": "Si", "share": 0.2, "nitrogen": 0.3}, "what": "one periodic stack of amorphous Ga₀.₈Si₀.₂O₀.₉₇N₀.₄₂ and 4H-SiC(0001), with two interfaces", "formula": "Ga40C120H24N24O56Si130", "method": "Quenched from the melt with the learned potential PET-MAD, and partly relaxed in r²SCAN with the channel's inner planes held. The barriers use this stack's line-up, HSE06 edges for the channel, and dielectric-dependent PBE0 edges for the vibrating glass. The channel is two mirrored halves, whose backs are capped with hydrogen and face each other across a gap.", "check_against_measurements": {"summary": "Barriers for holes were compared with 18 photoemission values from three groups, mostly of simple oxides on GaN. A change of insulator within one group's values was 0.63 eV off, against 1.03 eV for predicting no change, but among the metal oxides alone it was hardly better than predicting no change. Barriers for electrons failed the same check (1.6 eV off, no better than no change), and oxynitrides, the interface's own dipole and the other properties are unchecked.", "properties": {"barrier for holes": {"bar": "missed, with an error in a change of 0.63 eV, where 0.5 was allowed and predicting no change gives 1.03", "least_change_taken_as_resolved": "0.65 eV"}}, "failed": {"barrier for electrons": "an error in a change of 1.63 eV, against a bar of 0.50 and 1.60 for predicting no change"}}, "known_limit": "Against 12 measured cases on GaN and SiC, ten of this method's conduction edges were within about 0.8 eV, as often high as low. MgO's was about 3 eV too low, and that of an oxide of Al and Ti 1.5 eV too high. So a change in the barrier for electrons between insulators was no better than predicting none.", "caveats": ["By our own rule, a cell is partly crystallised if its cations' strongest Bragg peak is over half a perfect crystal's. Glassy ones have 0.15 to 0.4 of it, and some lie between.", "The hybrid's gaps of these glasses can miss those of real films by about 2 eV either way. Silica's is 9.9 eV against a measured 8.9 (Afanas'ev and Stesmans, 2000), and MgO's barriers on GaN are 2.3 eV for holes and 0.1 for electrons, against a measured 1.2 and 2.8 (Supardan and colleagues, 2019)."], "quench_ps": 13.8, "partly_crystallised": false, "strongest_bragg_peak_of_the_cations": 0.218, "barriers_ev": {"electrons": -0.692, "holes": 1.558}, "r2scan_gap_at_one_k_point_ev": 1.869, "largest_force_left_ev_angstrom": 0.106, "structure_from_learned_potential": {"lattice_angstrom": [[9.228, 5.328, 0.0], [-9.228, 5.328, 0.0], [0.0, 0.0, 46.931]], "sites_fractional": [["Si", 0.0022, 0.5026, 0.583], ["Si", 0.1669, 0.8325, 0.5833], ["Si", 0.0031, 0.9984, 0.5879], ["Si", 0.1732, 0.3352, 0.5833], ["Si", 0.3307, 0.6702, 0.5826], ["Si", 0.3361, 0.1637, 0.5848], ["Si", 0.5058, 0.503, 0.5838], ["Si", 0.6626, 0.829, 0.5837], ["Si", 0.5051, 0.0009, 0.5841], ["Si", 0.6691, 0.3259, 0.5834], ["Si", 0.8328, 0.662, 0.5844], ["Si", 0.8356, 0.1646, 0.5833], ["C", 0.1657, 0.6675, 0.5687], ["C", 0.336, 0.9982, 0.5709], ["C", 0.1681, 0.1646, 0.5717], ["C", 0.3385, 0.5037, 0.5711], ["C", 0.4999, 0.8333, 0.5701], ["C", 0.5022, 0.3334, 0.5715], ["C", 0.6691, 0.6667, 0.5701], ["C", 0.8347, 0.9957, 0.5722], ["C", 0.6688, 0.1633, 0.5691], ["C", 0.8329, 0.4971, 0.5703], ["C", 0.9993, 0.8321, 0.5717], ["C", 0.0038, 0.3335, 0.5705], ["Si", 0.1662, 0.6669, 0.5295], ["Si", 0.3339, 0.9996, 0.5305], ["Si", 0.1662, 0.1655, 0.531], ["Si", 0.3343, 0.5006, 0.5303], ["Si", 0.5, 0.8338, 0.5301], ["Si", 0.5003, 0.3335, 0.5307], ["Si", 0.6672, 0.6667, 0.5301], ["Si", 0.834, 0.9989, 0.5311], ["Si", 0.6669, 0.1661, 0.5298], ["Si", 0.8332, 0.4995, 0.5303], ["Si", 0.9995, 0.8334, 0.531], ["Si", 0.0004, 0.3333, 0.5303], ["C", 0.1667, 0.5, 0.517], ["C", 0.3333, 0.8333, 0.517], ["C", 0.1667, 1.0, 0.517], ["C", 0.3333, 0.3333, 0.517], ["C", 0.5, 0.6667, 0.517], ["C", 0.5, 0.1667, 0.517], ["C", 0.6667, 0.5, 0.517], ["C", 0.8333, 0.8333, 0.517], ["C", 0.6667, 1.0, 0.517], ["C", 0.8333, 0.3333, 0.517], ["C", 0.0, 0.6667, 0.517], ["C", 0.0, 0.1667, 0.517], ["Si", 0.1667, 0.5, 0.4766], ["Si", 0.3333, 0.8333, 0.4766], ["Si", 0.1667, 1.0, 0.4766], ["Si", 0.3333, 0.3333, 0.4766], ["Si", 0.5, 0.6667, 0.4766], ["Si", 0.5, 0.1667, 0.4766], ["Si", 0.6667, 0.5, 0.4766], ["Si", 0.8333, 0.8333, 0.4766], ["Si", 0.6667, 1.0, 0.4766], ["Si", 0.8333, 0.3333, 0.4766], ["Si", 0.0, 0.6667, 0.4766], ["Si", 0.0, 0.1667, 0.4766], ["C", 0.1667, 0.6667, 0.4632], ["C", 0.3333, 0.0, 0.4632], ["C", 0.1667, 0.1667, 0.4632], ["C", 0.3333, 0.5, 0.4632], ["C", 0.5, 0.8333, 0.4632], ["C", 0.5, 0.3333, 0.4632], ["C", 0.6667, 0.6667, 0.4632], ["C", 0.8333, 0.0, 0.4632], ["C", 0.6667, 0.1667, 0.4632], ["C", 0.8333, 0.5, 0.4632], ["C", 0.0, 0.8333, 0.4632], ["C", 0.0, 0.3333, 0.4632], ["Si", 0.1667, 0.6667, 0.423], ["Si", 0.3333, 0.0, 0.423], ["Si", 0.1667, 0.1667, 0.423], ["Si", 0.3333, 0.5, 0.423], ["Si", 0.5, 0.8333, 0.423], ["Si", 0.5, 0.3333, 0.423], ["Si", 0.6667, 0.6667, 0.423], ["Si", 0.8333, 0.0, 0.423], ["Si", 0.6667, 0.1667, 0.423], ["Si", 0.8333, 0.5, 0.423], ["Si", 0.0, 0.8333, 0.423], ["Si", 0.0, 0.3333, 0.423], ["C", 1.0, 0.5, 0.4097], ["C", 0.1667, 0.8333, 0.4097], ["C", 0.0, 0.0, 0.4097], ["C", 0.1667, 0.3333, 0.4097], ["C", 0.3333, 0.6667, 0.4097], ["C", 0.3333, 0.1667, 0.4097], ["C", 0.5, 0.5, 0.4097], ["C", 0.6667, 0.8333, 0.4097], ["C", 0.5, 1.0, 0.4097], ["C", 0.6667, 0.3333, 0.4097], ["C", 0.8333, 0.6667, 0.4097], ["C", 0.8333, 0.1667, 0.4097], ["Si", 1.0, 0.5, 0.3693], ["Si", 0.1667, 0.8333, 0.3693], ["Si", 0.0, 0.0, 0.3693], ["Si", 0.1667, 0.3333, 0.3693], ["Si", 0.3333, 0.6667, 0.3693], ["Si", 0.3333, 0.1667, 0.3693], ["Si", 0.5, 0.5, 0.3693], ["Si", 0.6667, 0.8333, 0.3693], ["Si", 0.5, 1.0, 0.3693], ["Si", 0.6667, 0.3333, 0.3693], ["Si", 0.8333, 0.6667, 0.3693], ["Si", 0.8333, 0.1667, 0.3693], ["C", 0.1667, 0.6667, 0.3559], ["C", 0.3333, 0.0, 0.3559], ["C", 0.1667, 0.1667, 0.3559], ["C", 0.3333, 0.5, 0.3559], ["C", 0.5, 0.8333, 0.3559], ["C", 0.5, 0.3333, 0.3559], ["C", 0.6667, 0.6667, 0.3559], ["C", 0.8333, 0.0, 0.3559], ["C", 0.6667, 0.1667, 0.3559], ["C", 0.8333, 0.5, 0.3559], ["C", 0.0, 0.8333, 0.3559], ["C", 0.0, 0.3333, 0.3559], ["H", 0.1667, 0.6667, 0.3331], ["H", 0.3333, 0.0, 0.3331], ["H", 0.1667, 0.1667, 0.3331], ["H", 0.3333, 0.5, 0.3331], ["H", 0.5, 0.8333, 0.3331], ["H", 0.5, 0.3333, 0.3331], ["H", 0.6667, 0.6667, 0.3331], ["H", 0.8333, 0.0, 0.3331], ["H", 0.6667, 0.1667, 0.3331], ["H", 0.8333, 0.5, 0.3331], ["H", 0.0, 0.8333, 0.3331], ["H", 0.0, 0.3333, 0.3331], ["Si", 0.9989, 0.5008, 0.0006], ["Si", 0.1663, 0.8403, 0.9981], ["Si", 0.9939, 0.9982, 0.9998], ["Si", 0.167, 0.3371, 0.9992], ["Si", 0.3322, 0.6693, 0.9991], ["Si", 0.3319, 0.1682, 0.0008], ["Si", 0.5008, 0.5055, 0.9994], ["Si", 0.6696, 0.8383, 0.0007], ["Si", 0.501, 0.0075, 0.9987], ["Si", 0.6688, 0.3373, 0.0016], ["Si", 0.8336, 0.6661, 0.0013], ["Si", 0.8361, 0.174, 0.0012], ["C", 0.165, 0.6706, 0.0117], ["C", 0.3336, 0.0025, 0.0134], ["C", 0.1643, 0.1675, 0.0126], ["C", 0.3329, 0.5023, 0.0133], ["C", 0.5004, 0.8385, 0.0124], ["C", 0.5003, 0.3362, 0.0127], ["C", 0.6678, 0.6698, 0.014], ["C", 0.8335, 0.0054, 0.0139], ["C", 0.6677, 0.1707, 0.0137], ["C", 0.834, 0.5007, 0.0145], ["C", 0.9995, 0.8352, 0.0136], ["C", 0.0024, 0.3381, 0.0139], ["Si", 0.1664, 0.6676, 0.0529], ["Si", 0.3331, 0.9999, 0.0534], ["Si", 0.1661, 0.1666, 0.0533], ["Si", 0.3333, 0.5005, 0.0533], ["Si", 0.4999, 0.8343, 0.053], ["Si", 0.4999, 0.3339, 0.0536], ["Si", 0.6667, 0.6674, 0.0538], ["Si", 0.8334, 0.0007, 0.0539], ["Si", 0.6665, 0.1669, 0.0539], ["Si", 0.8336, 0.5001, 0.0543], ["Si", 0.0003, 0.834, 0.0535], ["Si", 0.0008, 0.3344, 0.0539], ["C", 0.1667, 0.5, 0.0669], ["C", 0.3333, 0.8333, 0.0669], ["C", 0.1667, 1.0, 0.0669], ["C", 0.3333, 0.3333, 0.0669], ["C", 0.5, 0.6667, 0.0669], ["C", 0.5, 0.1667, 0.0669], ["C", 0.6667, 0.5, 0.0669], ["C", 0.8333, 0.8333, 0.0669], ["C", 0.6667, 1.0, 0.0669], ["C", 0.8333, 0.3333, 0.0669], ["C", 0.0, 0.6667, 0.0669], ["C", 0.0, 0.1667, 0.0669], ["Si", 0.1667, 0.5, 0.1073], ["Si", 0.3333, 0.8333, 0.1073], ["Si", 0.1667, 1.0, 0.1073], ["Si", 0.3333, 0.3333, 0.1073], ["Si", 0.5, 0.6667, 0.1073], ["Si", 0.5, 0.1667, 0.1073], ["Si", 0.6667, 0.5, 0.1073], ["Si", 0.8333, 0.8333, 0.1073], ["Si", 0.6667, 1.0, 0.1073], ["Si", 0.8333, 0.3333, 0.1073], ["Si", 0.0, 0.6667, 0.1073], ["Si", 0.0, 0.1667, 0.1073], ["C", 0.1667, 0.6667, 0.1207], ["C", 0.3333, 0.0, 0.1207], ["C", 0.1667, 0.1667, 0.1207], ["C", 0.3333, 0.5, 0.1207], ["C", 0.5, 0.8333, 0.1207], ["C", 0.5, 0.3333, 0.1207], ["C", 0.6667, 0.6667, 0.1207], ["C", 0.8333, 0.0, 0.1207], ["C", 0.6667, 0.1667, 0.1207], ["C", 0.8333, 0.5, 0.1207], ["C", 0.0, 0.8333, 0.1207], ["C", 0.0, 0.3333, 0.1207], ["Si", 0.1667, 0.6667, 0.161], ["Si", 0.3333, 0.0, 0.161], ["Si", 0.1667, 0.1667, 0.161], ["Si", 0.3333, 0.5, 0.161], ["Si", 0.5, 0.8333, 0.161], ["Si", 0.5, 0.3333, 0.161], ["Si", 0.6667, 0.6667, 0.161], ["Si", 0.8333, 0.0, 0.161], ["Si", 0.6667, 0.1667, 0.161], ["Si", 0.8333, 0.5, 0.161], ["Si", 0.0, 0.8333, 0.161], ["Si", 0.0, 0.3333, 0.161], ["C", 1.0, 0.5, 0.1742], ["C", 0.1667, 0.8333, 0.1742], ["C", 0.0, 0.0, 0.1742], ["C", 0.1667, 0.3333, 0.1742], ["C", 0.3333, 0.6667, 0.1742], ["C", 0.3333, 0.1667, 0.1742], ["C", 0.5, 0.5, 0.1742], ["C", 0.6667, 0.8333, 0.1742], ["C", 0.5, 1.0, 0.1742], ["C", 0.6667, 0.3333, 0.1742], ["C", 0.8333, 0.6667, 0.1742], ["C", 0.8333, 0.1667, 0.1742], ["Si", 1.0, 0.5, 0.2146], ["Si", 0.1667, 0.8333, 0.2146], ["Si", 0.0, 0.0, 0.2146], ["Si", 0.1667, 0.3333, 0.2146], ["Si", 0.3333, 0.6667, 0.2146], ["Si", 0.3333, 0.1667, 0.2146], ["Si", 0.5, 0.5, 0.2146], ["Si", 0.6667, 0.8333, 0.2146], ["Si", 0.5, 1.0, 0.2146], ["Si", 0.6667, 0.3333, 0.2146], ["Si", 0.8333, 0.6667, 0.2146], ["Si", 0.8333, 0.1667, 0.2146], ["C", 0.1667, 0.6667, 0.228], ["C", 0.3333, 0.0, 0.228], ["C", 0.1667, 0.1667, 0.228], ["C", 0.3333, 0.5, 0.228], ["C", 0.5, 0.8333, 0.228], ["C", 0.5, 0.3333, 0.228], ["C", 0.6667, 0.6667, 0.228], ["C", 0.8333, 0.0, 0.228], ["C", 0.6667, 0.1667, 0.228], ["C", 0.8333, 0.5, 0.228], ["C", 0.0, 0.8333, 0.228], ["C", 0.0, 0.3333, 0.228], ["H", 0.1667, 0.6667, 0.2508], ["H", 0.3333, 0.0, 0.2508], ["H", 0.1667, 0.1667, 0.2508], ["H", 0.3333, 0.5, 0.2508], ["H", 0.5, 0.8333, 0.2508], ["H", 0.5, 0.3333, 0.2508], ["H", 0.6667, 0.6667, 0.2508], ["H", 0.8333, 0.0, 0.2508], ["H", 0.6667, 0.1667, 0.2508], ["H", 0.8333, 0.5, 0.2508], ["H", 0.0, 0.8333, 0.2508], ["H", 0.0, 0.3333, 0.2508], ["N", 0.6331, 0.8329, 0.8609], ["O", 0.3147, 0.7879, 0.8294], ["O", 0.8242, 0.8797, 0.8083], ["Ga", 0.0208, 0.2404, 0.754], ["Ga", 0.8271, 0.7893, 0.9458], ["Ga", 0.6514, 0.4191, 0.8971], ["Ga", 0.9759, 0.9252, 0.7813], ["O", 0.1688, 0.8623, 0.9637], ["N", 0.2701, 0.0123, 0.8593], ["Si", 0.5598, 0.6679, 0.6403], ["Ga", 0.3676, 0.7269, 0.6843], ["Ga", 0.3021, 0.6343, 0.903], ["N", 0.4163, 0.6082, 0.6619], ["Ga", 0.0874, 0.5401, 0.8203], ["N", 0.1789, 0.6848, 0.6685], ["O", 0.1646, 0.8159, 0.6186], ["O", 0.843, 0.7359, 0.7695], ["Ga", 0.6968, 0.4681, 0.637], ["Ga", 0.2467, 0.1525, 0.7631], ["N", 0.0649, 0.3349, 0.6693], ["N", 0.8047, 0.8454, 0.9089], ["O", 0.6256, 0.5788, 0.8803], ["N", 0.8368, 0.4925, 0.9146], ["N", 0.4911, 0.6947, 0.9118], ["N", 0.0206, 0.0005, 0.6246], ["Ga", 0.2825, 0.1052, 0.8263], ["O", 0.5969, 0.5111, 0.7662], ["O", 0.4169, 0.9158, 0.7706], ["O", 0.711, 0.5254, 0.814], ["O", 0.7256, 0.6543, 0.7186], ["O", 0.4286, 0.2917, 0.8154], ["O", 0.3367, 0.6701, 0.9648], ["Ga", 0.3488, 0.4885, 0.7331], ["N", 0.67, 0.3061, 0.6198], ["Ga", 0.2069, 0.8136, 0.8602], ["Ga", 0.5744, 0.3523, 0.7878], ["N", 0.9765, 0.9833, 0.9628], ["O", 0.3209, 0.2795, 0.6643], ["Si", 0.7967, 0.2198, 0.8033], ["Si", 0.7356, 0.6281, 0.6852], ["N", 0.0174, 0.6089, 0.8533], ["N", 0.4927, 0.2482, 0.9106], ["Ga", 0.6863, 0.6819, 0.801], ["Ga", 0.0271, 0.3263, 0.9391], ["O", 0.6998, 0.7325, 0.6633], ["Ga", 0.8366, 0.334, 0.7281], ["N", 0.8354, 0.6436, 0.9649], ["O", 0.8234, 0.4963, 0.7492], ["O", 0.5119, 0.0383, 0.9643], ["Ga", 0.2028, 0.0847, 0.6456], ["Ga", 0.0129, 0.5637, 0.8942], ["Ga", 0.5039, 0.1851, 0.9457], ["O", 0.9008, 0.4546, 0.6976], ["N", 0.0213, 0.5178, 0.6197], ["O", 0.9699, 0.4807, 0.9646], ["O", 0.6313, 0.8048, 0.6184], ["Si", 0.6777, 0.1577, 0.6337], ["N", 0.6816, 0.8391, 0.9639], ["N", 0.8335, 0.1722, 0.6197], ["O", 0.0954, 0.7559, 0.7283], ["Ga", 0.0825, 0.496, 0.6899], ["Ga", 0.9977, 0.3401, 0.6321], ["O", 0.1587, 0.3371, 0.9646], ["O", 0.8934, 0.9957, 0.6845], ["Ga", 0.524, 0.0951, 0.7589], ["N", 0.181, 0.9955, 0.7934], ["O", 0.4069, 0.6173, 0.7618], ["O", 0.1517, 0.0638, 0.9103], ["Ga", 0.2309, 0.396, 0.8506], ["O", 0.4389, 0.2111, 0.7598], ["Ga", 0.9669, 0.0237, 0.8947], ["O", 0.816, 0.6439, 0.6192], ["Ga", 0.3353, 0.5013, 0.7924], ["Ga", 0.3263, 0.1537, 0.8882], ["Ga", 0.4565, 0.7259, 0.8415], ["O", 0.5341, 0.0171, 0.619], ["O", 0.4186, 0.3864, 0.714], ["O", 0.8982, 0.1954, 0.7215], ["O", 0.6536, 0.3757, 0.8587], ["O", 0.6356, 0.1624, 0.7259], ["O", 0.1765, 0.3469, 0.6185], ["Ga", 0.7926, 0.9786, 0.8406], ["Ga", 0.8798, 0.163, 0.6825], ["O", 0.3348, 0.3177, 0.8649], ["Si", 0.167, 0.6743, 0.6318], ["O", 0.233, 0.3289, 0.7618], ["O", 0.7311, 0.1023, 0.828], ["O", 0.1067, 0.6669, 0.789], ["O", 0.9046, 0.7091, 0.6749], ["Ga", 0.82, 0.0217, 0.9463], ["N", 0.1692, 0.4217, 0.8158], ["N", 0.0505, 0.0584, 0.7477], ["O", 0.2029, 0.7388, 0.8968], ["O", 0.524, 0.5213, 0.62], ["O", 0.929, 0.1531, 0.9176], ["O", 0.1105, 0.4698, 0.9111], ["O", 0.343, 0.1536, 0.6188], ["O", 0.8853, 0.1741, 0.7822], ["Ga", 0.2646, 0.8545, 0.7937], ["O", 0.9724, 0.0725, 0.8579], ["O", 0.6625, 0.2303, 0.7856], ["O", 0.8843, 0.3878, 0.8157], ["N", 0.627, 0.4587, 0.6738], ["O", 0.846, 0.1859, 0.966], ["O", 0.6816, 0.3492, 0.965], ["O", 0.2598, 0.5682, 0.7106], ["Ga", 0.9176, 0.882, 0.655], ["Si", 0.6387, 0.7404, 0.8902], ["Ga", 0.265, 0.4141, 0.6558], ["Ga", 0.0406, 0.0144, 0.709], ["Ga", 0.8236, 0.4918, 0.8394], ["Si", 0.8339, 0.4977, 0.9504], ["O", 0.0192, 0.4238, 0.7498], ["Ga", 0.5014, 0.6788, 0.95], ["Si", 0.5594, 0.092, 0.6937], ["O", 0.4589, 0.9172, 0.696], ["O", 0.3134, 0.6829, 0.6172], ["Si", 0.4603, 0.3253, 0.6863], ["O", 0.332, 0.1657, 0.9651], ["O", 0.3062, 0.5814, 0.8651], ["N", 0.1328, 0.9713, 0.6799], ["O", 0.5053, 0.5188, 0.9652], ["Ga", 0.1557, 0.0161, 0.948], ["Ga", 0.5291, 0.4535, 0.8451], ["N", 0.4978, 0.593, 0.8193], ["Ga", 0.1016, 0.7852, 0.6897], ["Ga", 0.0399, 0.6044, 0.752], ["O", 0.4641, 0.1735, 0.6887], ["N", 0.6976, 0.1451, 0.6697], ["Si", 0.7491, 0.5968, 0.7489]]}, "structure_after_r2scan": {"lattice_angstrom": [[9.228, 5.328, 0.0], [-9.228, 5.328, 0.0], [0.0, 0.0, 46.931]], "sites_fractional": [["Si", 0.0013, 0.501, 0.583], ["Si", 0.166, 0.8309, 0.5833], ["Si", 0.0011, 0.9961, 0.5877], ["Si", 0.1717, 0.3332, 0.5832], ["Si", 0.33, 0.6691, 0.5826], ["Si", 0.3343, 0.1619, 0.5847], ["Si", 0.504, 0.5012, 0.5835], ["Si", 0.6608, 0.827, 0.5837], ["Si", 0.5039, 0.9997, 0.5839], ["Si", 0.6675, 0.3247, 0.5834], ["Si", 0.8314, 0.6605, 0.5844], ["Si", 0.8339, 0.163, 0.5832], ["C", 0.1651, 0.6662, 0.5688], ["C", 0.3348, 0.997, 0.5709], ["C", 0.1669, 0.1634, 0.5717], ["C", 0.3368, 0.5022, 0.5712], ["C", 0.499, 0.8321, 0.5702], ["C", 0.5008, 0.332, 0.5715], ["C", 0.6679, 0.6655, 0.5702], ["C", 0.8328, 0.994, 0.5723], ["C", 0.6677, 0.1624, 0.569], ["C", 0.8321, 0.4959, 0.5704], ["C", 0.9983, 0.8304, 0.5718], ["C", 0.0027, 0.332, 0.5705], ["Si", 0.1661, 0.6667, 0.5295], ["Si", 0.3337, 0.9992, 0.5305], ["Si", 0.1659, 0.1652, 0.531], ["Si", 0.3342, 0.5005, 0.5303], ["Si", 0.4998, 0.8336, 0.5301], ["Si", 0.5, 0.3332, 0.5307], ["Si", 0.6671, 0.6666, 0.5302], ["Si", 0.8335, 0.9984, 0.5311], ["Si", 0.6667, 0.1659, 0.5298], ["Si", 0.8331, 0.4993, 0.5303], ["Si", 0.9993, 0.8329, 0.531], ["Si", 0.0002, 0.333, 0.5303], ["C", 0.1667, 0.5, 0.517], ["C", 0.3333, 0.8333, 0.517], ["C", 0.1667, 1.0, 0.517], ["C", 0.3333, 0.3333, 0.517], ["C", 0.5, 0.6667, 0.517], ["C", 0.5, 0.1667, 0.517], ["C", 0.6667, 0.5, 0.517], ["C", 0.8333, 0.8333, 0.517], ["C", 0.6667, 1.0, 0.517], ["C", 0.8333, 0.3333, 0.517], ["C", 0.0, 0.6667, 0.517], ["C", 0.0, 0.1667, 0.517], ["Si", 0.1667, 0.5, 0.4766], ["Si", 0.3333, 0.8333, 0.4766], ["Si", 0.1667, 1.0, 0.4766], ["Si", 0.3333, 0.3333, 0.4766], ["Si", 0.5, 0.6667, 0.4766], ["Si", 0.5, 0.1667, 0.4766], ["Si", 0.6667, 0.5, 0.4766], ["Si", 0.8333, 0.8333, 0.4766], ["Si", 0.6667, 1.0, 0.4766], ["Si", 0.8333, 0.3333, 0.4766], ["Si", 0.0, 0.6667, 0.4766], ["Si", 0.0, 0.1667, 0.4766], ["C", 0.1667, 0.6667, 0.4632], ["C", 0.3333, 0.0, 0.4632], ["C", 0.1667, 0.1667, 0.4632], ["C", 0.3333, 0.5, 0.4632], ["C", 0.5, 0.8333, 0.4632], ["C", 0.5, 0.3333, 0.4632], ["C", 0.6667, 0.6667, 0.4632], ["C", 0.8333, 0.0, 0.4632], ["C", 0.6667, 0.1667, 0.4632], ["C", 0.8333, 0.5, 0.4632], ["C", 0.0, 0.8333, 0.4632], ["C", 0.0, 0.3333, 0.4632], ["Si", 0.1667, 0.6667, 0.423], ["Si", 0.3333, 0.0, 0.423], ["Si", 0.1667, 0.1667, 0.423], ["Si", 0.3333, 0.5, 0.423], ["Si", 0.5, 0.8333, 0.423], ["Si", 0.5, 0.3333, 0.423], ["Si", 0.6667, 0.6667, 0.423], ["Si", 0.8333, 0.0, 0.423], ["Si", 0.6667, 0.1667, 0.423], ["Si", 0.8333, 0.5, 0.423], ["Si", 0.0, 0.8333, 0.423], ["Si", 0.0, 0.3333, 0.423], ["C", 1.0, 0.5, 0.4097], ["C", 0.1667, 0.8333, 0.4097], ["C", 0.0, 0.0, 0.4097], ["C", 0.1667, 0.3333, 0.4097], ["C", 0.3333, 0.6667, 0.4097], ["C", 0.3333, 0.1667, 0.4097], ["C", 0.5, 0.5, 0.4097], ["C", 0.6667, 0.8333, 0.4097], ["C", 0.5, 1.0, 0.4097], ["C", 0.6667, 0.3333, 0.4097], ["C", 0.8333, 0.6667, 0.4097], ["C", 0.8333, 0.1667, 0.4097], ["Si", 1.0, 0.5, 0.3693], ["Si", 0.1667, 0.8333, 0.3693], ["Si", 0.0, 0.0, 0.3693], ["Si", 0.1667, 0.3333, 0.3693], ["Si", 0.3333, 0.6667, 0.3693], ["Si", 0.3333, 0.1667, 0.3693], ["Si", 0.5, 0.5, 0.3693], ["Si", 0.6667, 0.8333, 0.3693], ["Si", 0.5, 1.0, 0.3693], ["Si", 0.6667, 0.3333, 0.3693], ["Si", 0.8333, 0.6667, 0.3693], ["Si", 0.8333, 0.1667, 0.3693], ["C", 0.1667, 0.6667, 0.3559], ["C", 0.3333, 0.0, 0.3559], ["C", 0.1667, 0.1667, 0.3559], ["C", 0.3333, 0.5, 0.3559], ["C", 0.5, 0.8333, 0.3559], ["C", 0.5, 0.3333, 0.3559], ["C", 0.6667, 0.6667, 0.3559], ["C", 0.8333, 0.0, 0.3559], ["C", 0.6667, 0.1667, 0.3559], ["C", 0.8333, 0.5, 0.3559], ["C", 0.0, 0.8333, 0.3559], ["C", 0.0, 0.3333, 0.3559], ["H", 0.1667, 0.6667, 0.3331], ["H", 0.3333, 0.0, 0.3331], ["H", 0.1667, 0.1667, 0.3331], ["H", 0.3333, 0.5, 0.3331], ["H", 0.5, 0.8333, 0.3331], ["H", 0.5, 0.3333, 0.3331], ["H", 0.6667, 0.6667, 0.3331], ["H", 0.8333, 0.0, 0.3331], ["H", 0.6667, 0.1667, 0.3331], ["H", 0.8333, 0.5, 0.3331], ["H", 0.0, 0.8333, 0.3331], ["H", 0.0, 0.3333, 0.3331], ["Si", 0.9981, 0.4996, 0.0005], ["Si", 0.1659, 0.8392, 0.9982], ["Si", 0.9932, 0.9966, 0.9999], ["Si", 0.1663, 0.3359, 0.9992], ["Si", 0.3315, 0.6682, 0.9989], ["Si", 0.3314, 0.1673, 0.0008], ["Si", 0.4996, 0.5041, 0.9994], ["Si", 0.6684, 0.8363, 0.0006], ["Si", 0.5002, 0.006, 0.9988], ["Si", 0.6675, 0.3359, 0.0016], ["Si", 0.8329, 0.6643, 0.0011], ["Si", 0.835, 0.1734, 0.0016], ["C", 0.1646, 0.6695, 0.0115], ["C", 0.3331, 0.0017, 0.0134], ["C", 0.1638, 0.1665, 0.0125], ["C", 0.3321, 0.5014, 0.0132], ["C", 0.4996, 0.8371, 0.0123], ["C", 0.4995, 0.3353, 0.0126], ["C", 0.6673, 0.6684, 0.0138], ["C", 0.8325, 0.0042, 0.0138], ["C", 0.6668, 0.1696, 0.0137], ["C", 0.8332, 0.4994, 0.0144], ["C", 0.9986, 0.8336, 0.0136], ["C", 0.0019, 0.3373, 0.0139], ["Si", 0.1663, 0.6673, 0.0529], ["Si", 0.333, 0.9997, 0.0534], ["Si", 0.166, 0.1663, 0.0532], ["Si", 0.3331, 0.5002, 0.0532], ["Si", 0.4997, 0.8341, 0.053], ["Si", 0.4997, 0.3336, 0.0535], ["Si", 0.6666, 0.6671, 0.0537], ["Si", 0.8332, 0.0005, 0.0539], ["Si", 0.6663, 0.1668, 0.0539], ["Si", 0.8334, 0.4998, 0.0543], ["Si", 1.0, 0.8335, 0.0535], ["Si", 0.0008, 0.3344, 0.0539], ["C", 0.1667, 0.5, 0.0669], ["C", 0.3333, 0.8333, 0.0669], ["C", 0.1667, 1.0, 0.0669], ["C", 0.3333, 0.3333, 0.0669], ["C", 0.5, 0.6667, 0.0669], ["C", 0.5, 0.1667, 0.0669], ["C", 0.6667, 0.5, 0.0669], ["C", 0.8333, 0.8333, 0.0669], ["C", 0.6667, 1.0, 0.0669], ["C", 0.8333, 0.3333, 0.0669], ["C", 0.0, 0.6667, 0.0669], ["C", 0.0, 0.1667, 0.0669], ["Si", 0.1667, 0.5, 0.1073], ["Si", 0.3333, 0.8333, 0.1073], ["Si", 0.1667, 1.0, 0.1073], ["Si", 0.3333, 0.3333, 0.1073], ["Si", 0.5, 0.6667, 0.1073], ["Si", 0.5, 0.1667, 0.1073], ["Si", 0.6667, 0.5, 0.1073], ["Si", 0.8333, 0.8333, 0.1073], ["Si", 0.6667, 1.0, 0.1073], ["Si", 0.8333, 0.3333, 0.1073], ["Si", 0.0, 0.6667, 0.1073], ["Si", 0.0, 0.1667, 0.1073], ["C", 0.1667, 0.6667, 0.1207], ["C", 0.3333, 0.0, 0.1207], ["C", 0.1667, 0.1667, 0.1207], ["C", 0.3333, 0.5, 0.1207], ["C", 0.5, 0.8333, 0.1207], ["C", 0.5, 0.3333, 0.1207], ["C", 0.6667, 0.6667, 0.1207], ["C", 0.8333, 0.0, 0.1207], ["C", 0.6667, 0.1667, 0.1207], ["C", 0.8333, 0.5, 0.1207], ["C", 0.0, 0.8333, 0.1207], ["C", 0.0, 0.3333, 0.1207], ["Si", 0.1667, 0.6667, 0.161], ["Si", 0.3333, 0.0, 0.161], ["Si", 0.1667, 0.1667, 0.161], ["Si", 0.3333, 0.5, 0.161], ["Si", 0.5, 0.8333, 0.161], ["Si", 0.5, 0.3333, 0.161], ["Si", 0.6667, 0.6667, 0.161], ["Si", 0.8333, 0.0, 0.161], ["Si", 0.6667, 0.1667, 0.161], ["Si", 0.8333, 0.5, 0.161], ["Si", 0.0, 0.8333, 0.161], ["Si", 0.0, 0.3333, 0.161], ["C", 1.0, 0.5, 0.1742], ["C", 0.1667, 0.8333, 0.1742], ["C", 0.0, 0.0, 0.1742], ["C", 0.1667, 0.3333, 0.1742], ["C", 0.3333, 0.6667, 0.1742], ["C", 0.3333, 0.1667, 0.1742], ["C", 0.5, 0.5, 0.1742], ["C", 0.6667, 0.8333, 0.1742], ["C", 0.5, 1.0, 0.1742], ["C", 0.6667, 0.3333, 0.1742], ["C", 0.8333, 0.6667, 0.1742], ["C", 0.8333, 0.1667, 0.1742], ["Si", 1.0, 0.5, 0.2146], ["Si", 0.1667, 0.8333, 0.2146], ["Si", 0.0, 0.0, 0.2146], ["Si", 0.1667, 0.3333, 0.2146], ["Si", 0.3333, 0.6667, 0.2146], ["Si", 0.3333, 0.1667, 0.2146], ["Si", 0.5, 0.5, 0.2146], ["Si", 0.6667, 0.8333, 0.2146], ["Si", 0.5, 1.0, 0.2146], ["Si", 0.6667, 0.3333, 0.2146], ["Si", 0.8333, 0.6667, 0.2146], ["Si", 0.8333, 0.1667, 0.2146], ["C", 0.1667, 0.6667, 0.228], ["C", 0.3333, 0.0, 0.228], ["C", 0.1667, 0.1667, 0.228], ["C", 0.3333, 0.5, 0.228], ["C", 0.5, 0.8333, 0.228], ["C", 0.5, 0.3333, 0.228], ["C", 0.6667, 0.6667, 0.228], ["C", 0.8333, 0.0, 0.228], ["C", 0.6667, 0.1667, 0.228], ["C", 0.8333, 0.5, 0.228], ["C", 0.0, 0.8333, 0.228], ["C", 0.0, 0.3333, 0.228], ["H", 0.1667, 0.6667, 0.2508], ["H", 0.3333, 0.0, 0.2508], ["H", 0.1667, 0.1667, 0.2508], ["H", 0.3333, 0.5, 0.2508], ["H", 0.5, 0.8333, 0.2508], ["H", 0.5, 0.3333, 0.2508], ["H", 0.6667, 0.6667, 0.2508], ["H", 0.8333, 0.0, 0.2508], ["H", 0.6667, 0.1667, 0.2508], ["H", 0.8333, 0.5, 0.2508], ["H", 0.0, 0.8333, 0.2508], ["H", 0.0, 0.3333, 0.2508], ["N", 0.6295, 0.8211, 0.8604], ["O", 0.3093, 0.7761, 0.8295], ["O", 0.8288, 0.8739, 0.8108], ["Ga", 0.0157, 0.2297, 0.7544], ["Ga", 0.8253, 0.7862, 0.9457], ["Ga", 0.648, 0.4098, 0.8968], ["Ga", 0.9687, 0.9145, 0.7816], ["O", 0.1673, 0.8611, 0.9637], ["N", 0.267, 0.0016, 0.8592], ["Si", 0.556, 0.6639, 0.6403], ["Ga", 0.3633, 0.7197, 0.6846], ["Ga", 0.2983, 0.6233, 0.9034], ["N", 0.4125, 0.6022, 0.6621], ["Ga", 0.0828, 0.5288, 0.8199], ["N", 0.1758, 0.6794, 0.6686], ["O", 0.1632, 0.8133, 0.6187], ["O", 0.8199, 0.7276, 0.7698], ["Ga", 0.6887, 0.4656, 0.6367], ["Ga", 0.2389, 0.1377, 0.7627], ["N", 0.061, 0.3286, 0.6693], ["N", 0.8033, 0.8347, 0.908], ["O", 0.619, 0.567, 0.8799], ["N", 0.833, 0.484, 0.9145], ["N", 0.4893, 0.6883, 0.9116], ["N", 0.0158, 0.9964, 0.6246], ["Ga", 0.2792, 0.0953, 0.8263], ["O", 0.5825, 0.4876, 0.7648], ["O", 0.4138, 0.9043, 0.7717], ["O", 0.7072, 0.5184, 0.8138], ["O", 0.714, 0.6453, 0.7188], ["O", 0.426, 0.2796, 0.8151], ["O", 0.3365, 0.669, 0.9645], ["Ga", 0.3415, 0.4773, 0.7332], ["N", 0.6675, 0.3045, 0.6199], ["Ga", 0.2006, 0.8023, 0.8601], ["Ga", 0.5662, 0.3373, 0.7867], ["N", 0.9742, 0.9805, 0.9627], ["O", 0.3152, 0.2714, 0.6644], ["Si", 0.7909, 0.2087, 0.8032], ["Si", 0.7285, 0.6201, 0.6855], ["N", 0.013, 0.5984, 0.8529], ["N", 0.4895, 0.2388, 0.9103], ["Ga", 0.6863, 0.6794, 0.8033], ["Ga", 0.0216, 0.3217, 0.9401], ["O", 0.6956, 0.7255, 0.6632], ["Ga", 0.8339, 0.3259, 0.7288], ["N", 0.8343, 0.6406, 0.9646], ["O", 0.8214, 0.4956, 0.7495], ["O", 0.5111, 0.0349, 0.9643], ["Ga", 0.1973, 0.0787, 0.6451], ["Ga", 0.0098, 0.5551, 0.8942], ["Ga", 0.5017, 0.1811, 0.9461], ["O", 0.8986, 0.4491, 0.6987], ["N", 0.0213, 0.5149, 0.6197], ["O", 0.9679, 0.4779, 0.9645], ["O", 0.6286, 0.8004, 0.6185], ["Si", 0.6755, 0.1565, 0.6335], ["N", 0.681, 0.8368, 0.9635], ["N", 0.8313, 0.1715, 0.6197], ["O", 0.0956, 0.7498, 0.7286], ["Ga", 0.0784, 0.4901, 0.6895], ["Ga", 0.996, 0.3369, 0.6321], ["O", 0.1569, 0.3341, 0.9646], ["O", 0.8878, 0.9887, 0.6842], ["Ga", 0.5189, 0.0809, 0.7585], ["N", 0.1748, 0.9841, 0.7936], ["O", 0.4006, 0.6059, 0.7618], ["O", 0.1478, 0.0564, 0.9102], ["Ga", 0.2235, 0.3829, 0.8508], ["O", 0.4293, 0.1919, 0.7593], ["Ga", 0.9624, 0.0184, 0.8953], ["O", 0.8141, 0.642, 0.6193], ["Ga", 0.3322, 0.4905, 0.7924], ["Ga", 0.3218, 0.1435, 0.8881], ["Ga", 0.4502, 0.7135, 0.8418], ["O", 0.5332, 0.0155, 0.6188], ["O", 0.4085, 0.3732, 0.714], ["O", 0.8974, 0.1893, 0.7214], ["O", 0.6498, 0.3654, 0.8584], ["O", 0.6327, 0.1534, 0.7259], ["O", 0.1736, 0.3431, 0.6185], ["Ga", 0.7895, 0.974, 0.8415], ["Ga", 0.876, 0.157, 0.6823], ["O", 0.3297, 0.3042, 0.8639], ["Si", 0.1655, 0.6715, 0.6318], ["O", 0.2269, 0.3158, 0.7619], ["O", 0.7221, 0.0907, 0.8279], ["O", 0.1001, 0.6574, 0.7891], ["O", 0.8986, 0.7011, 0.6763], ["Ga", 0.8191, 0.0211, 0.9474], ["N", 0.1655, 0.4111, 0.8157], ["N", 0.0428, 0.0455, 0.7477], ["O", 0.2, 0.7289, 0.8964], ["O", 0.522, 0.5178, 0.62], ["O", 0.926, 0.1477, 0.9181], ["O", 0.106, 0.4609, 0.9112], ["O", 0.3391, 0.1504, 0.6188], ["O", 0.8804, 0.1618, 0.7826], ["Ga", 0.2582, 0.8436, 0.7939], ["O", 0.9687, 0.0759, 0.8589], ["O", 0.6585, 0.2198, 0.7849], ["O", 0.879, 0.3758, 0.8158], ["N", 0.6195, 0.4515, 0.6738], ["O", 0.8447, 0.1856, 0.9663], ["O", 0.6795, 0.3466, 0.9648], ["O", 0.254, 0.5591, 0.7108], ["Ga", 0.9138, 0.8737, 0.6547], ["Si", 0.6362, 0.7303, 0.89], ["Ga", 0.2616, 0.4076, 0.6558], ["Ga", 0.0323, 0.0051, 0.7088], ["Ga", 0.8191, 0.4823, 0.839], ["Si", 0.8318, 0.4943, 0.9503], ["O", 0.0102, 0.4128, 0.7515], ["Ga", 0.5009, 0.6766, 0.9499], ["Si", 0.5563, 0.0857, 0.6936], ["O", 0.4559, 0.9109, 0.6962], ["O", 0.313, 0.6823, 0.6173], ["Si", 0.4544, 0.3165, 0.6863], ["O", 0.331, 0.164, 0.965], ["O", 0.3022, 0.5681, 0.8655], ["N", 0.124, 0.9619, 0.6794], ["O", 0.5041, 0.5167, 0.9651], ["Ga", 0.1539, 0.0142, 0.9483], ["Ga", 0.5245, 0.4419, 0.8446], ["N", 0.4935, 0.5831, 0.8193], ["Ga", 0.097, 0.778, 0.69], ["Ga", 0.0334, 0.5956, 0.7519], ["O", 0.4593, 0.1654, 0.6888], ["N", 0.6943, 0.141, 0.6696], ["Si", 0.7357, 0.5854, 0.7491]]}, "definitions": "The barrier for holes is the channel's valence edge less the insulator's, and that for electrons is the insulator's conduction edge less the channel's. By our own rule, the glass's valence edge passes over one filled level for every 20 anions, which in oxides usually puts it 0.2 to 0.7 eV under the highest, and with nitrogen can put it further. Its conduction edge passes over up to as many empty levels that are spread over fewer than ten atoms.", "run_times": ["r²SCAN and HSE06 on the channel's crystal (8 atoms): 8 s on 16 vCPUs (Intel Xeon).", "melt, quench and vibrations of the glass with PET-MAD, 6 runs (127 atoms): 2,746 to 3,170 s each on 4 vCPUs (AMD EPYC).", "r²SCAN relaxation of the glass in the DFT code, 6 runs (127 atoms): 212 to 664 s each on 16 vCPUs (Intel Xeon).", "levels of the glass in the DFT code, once with HSE06 and twice with dielectric-dependent PBE0, 6 runs (127 atoms): 625 to 911 s each on 16 vCPUs (Intel Xeon).", "melt and quench of the insulator on the channel with PET-MAD, 10 runs (298 atoms): 1,066 to 2,750 s each on 16 vCPUs (AMD EPYC, Intel Xeon).", "r²SCAN relaxation of the stack in the DFT code, 10 runs (394 atoms): 222 to 435 s each on 16 vCPUs (Intel Xeon)."]}